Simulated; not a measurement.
{"step": "Ru(C2H5)Cl(CO)3* → Ru(C2H4)Cl(CO)3* + H*", "face": "Ru(0001)", "about": "Part of a network of reactions for the thermal atomic layer deposition of Ru on itself. The slab was cut from the crystal at rev-vdW-DF2's lattice (a = 2.711, c = 4.276 Å), and is 6.4 Å thick, with its lowest 50% of atoms held. In rev-vdW-DF2's tests of this slab with Cl, CO and an adatom, a finer k-mesh than the energies' moved an energy of adsorption by up to 0.01 eV (0.5%), a wider cell (where the site was the same) by 0.01 eV (0.6%), and more held layers by 0.07 eV (3.3%), where the percentages are of those energies' mean size.", "method": "Plane-wave PAW DFT in our DFT code. rev-vdW-DF2 made the structures and vibrations, from starts that learned potentials proposed, and r²SCAN+rVV10, optB88-vdW and RPBE are single points on those structures. optB88-vdW is close kin to rev-vdW-DF2, so their agreement shows little, and RPBE has no dispersion, so it binds large fragments too weakly. A star marks what is adsorbed. Each fragment is alone in its cell on a clean face, where a film that grows is crowded and rough. Energies are electronic, with no zero-point energy unless they say so. The slab is Ru100, with its lowest 50 atoms held, in a cell of 1.59 nm² by 25 Å, with a dipole correction. Its k-mesh is 2×2 shifted for structures and 3×3 shifted for energies, which are extrapolated from a Gaussian smearing of 0.2 eV. Each energy had a search for lower electronic states. rev-vdW-DF2's also tested for a magnet, and the other methods have spin only where it found one. Wavenumbers are with the slab held still, so by the reduced mass the stretch of a bond to one of its atoms is too low, by up to about half where that atom is much the lighter. Reactants and products are each at their lowest found, and apart, from runs that aren't among those timed here. Atoms count as bonded within 1.22 times the sum of their covalent radii plus 0.1 Å, and hollows of different stacking aren't told apart.", "search": "The learned potential PET-MAD began 18 scans and 40 guesses with the bonds half made, and refined the lowest, which it also tried at 24 other places. Another learned potential climbed from 32 copies of the lowest tops. DFT tried 4 of the lowest paths, and a lower one may exist. Moves between sites and conformers are taken to be faster than the step. One calculator jumped between all these structures, which is the likely cause of any warning on its trajectory's energy.", "known_errors": ["Against 15 barriers of small molecules on Ru, Rh, Ir and NiAl, derived from measurements (three are those of functionals that match molecular beams, one of them RPBE), the mean absolute error was 0.41 eV (46% of the mean size) in rev-vdW-DF2, 0.50 (55%) in r²SCAN+rVV10, 0.35 (39%) in optB88-vdW and 0.16 (18%) in RPBE. On average rev-vdW-DF2 put the 7 from the gas 0.56 eV (77%) too low, the 5 splittings on the surface 0.29 eV (31%) too low and the 3 recombinations 0.28 eV (22%) too high. In rev-vdW-DF2, 29 differences between them of over 0.2 eV (0.87 on average) were 58% off, and 86% had the right sign. So rev-vdW-DF2 missed our pass mark (0.2 eV and 25%, with differences under 50% off and 85% right in sign). RPBE met it. Trends between faces are barely tested. No measured case had a halogen, a precursor or a large ligand, or was on Mo or a silicide.", "In all 26 whole reactions that were checked against tabulated enthalpies (of metal halides, carbonyls and RuO₄), all four methods put the way from the gaseous precursor to the film too far uphill, by a mean 1.6 to 1.9 eV a molecule (47% to 57% of the mean size). Their spread doesn't show this error, and how it's shared among the steps is unknown.", "A random 162 steps were searched again on PET-MAD alone, about three times as hard and from another seed. In rev-vdW-DF2 its top was over 0.1 eV lower (about 14% of a typical barrier) in 24, and that much higher in 11. Only 10 of the lower ones were converged saddles that lead to the products, and those were at most 0.5 eV lower.", "As a test of the program alone, VASP made r²SCAN+rVV10 single points on the same structures for 1099 steps of smaller fragments without spin. Its barriers differed from our DFT code's by a mean 0.004 eV (0.6% of their mean size), and by at most 0.03."], "outcome": "The top is a saddle that was converged on DFT's forces, with a negative curvature along its mode. DFT relaxations from its two sides gave the structures before and after it. Those could stop at 0.05 eV/Å, so either may be a shelf and no true minimum.", "top_above_the_reactants_eV": {"rev-vdW-DF2": 1.03, "r²SCAN+rVV10": 0.99, "optB88-vdW": 1.17, "RPBE": 1.34, "range": "0.35 eV, 31% of their mean size (0.18 eV without RPBE)"}, "reaction_energy_eV": {"rev-vdW-DF2": -0.64, "r²SCAN+rVV10": -0.78, "optB88-vdW": -0.52, "RPBE": -0.32, "range": "0.46 eV, 81% of their mean size (0.26 eV without RPBE)", "signs": "agree"}, "rates": {"about": "By transition-state theory, at kT/h over the highest in free energy of the top and the two sides, with no tunnelling, diffusion or count of equivalent paths. Where two fragments meet, a constant is per site, and is to be multiplied by both coverages. The adsorbate's atoms vibrate harmonically on a rigid slab, with imaginary modes and those under 50 cm⁻¹ raised to that, which understates the entropy of what is loosely bound.", "°C": [200, 300, 400], "forward": {"rev-vdW-DF2_zero_point_change_to_the_top_eV": -0.16, "rev-vdW-DF2_prefactor_over_the_top_at_300_°C_per_s": "2.9e+12", "log10_rate_constant_per_s": {"rev-vdW-DF2": [3.2, 4.8, 6.0], "r²SCAN+rVV10": [3.6, 5.2, 6.3], "optB88-vdW": [1.7, 3.6, 5.0], "RPBE": [-0.2, 2.1, 3.7], "range": [3.8, 3.1, 2.6], "range_without_RPBE": [1.9, 1.6, 1.3]}}, "backward": {"rev-vdW-DF2_zero_point_change_to_the_top_eV": -0.05, "rev-vdW-DF2_prefactor_over_the_top_at_300_°C_per_s": "3.1e+13", "log10_rate_constant_per_s": {"rev-vdW-DF2": [-3.8, -0.7, 1.4], "r²SCAN+rVV10": [-4.8, -1.6, 0.7], "optB88-vdW": [-4.0, -0.9, 1.3], "RPBE": [-3.7, -0.7, 1.5], "range": [1.1, 0.9, 0.8], "range_without_RPBE": [1.0, 0.9, 0.7]}}}, "in_rev-vdW-DF2": {"apart": {"Ru(C2H5)Cl(CO)3*": "Ru to 3 Ru; C to 1 Ru (×2); C to 3 Ru; Cl to 1 Ru", "Ru(C2H4)Cl(CO)3*": "Ru to 3 Ru; C to 2 Ru; O to 1 Ru; C to 3 Ru; C to 1 Ru; Cl to 1 Ru", "H*": "H to 3 Ru"}, "along_the_path": {"before": {"eV_against_the_top_on_the_structures_mesh": -0.54, "parting_C5–H6_Å": 1.14, "bonded": "Ru to 3 Ru; C to 1 Ru; C to 2 Ru; O to 1 Ru; Cl to 3 Ru"}, "top": {"eV_against_the_top_on_the_structures_mesh": 0.0, "parting_C5–H6_Å": 1.59, "bonded": "Ru to 3 Ru; C to 1 Ru (×2); H to 1 Ru; C to 2 Ru; O to 1 Ru; Cl to 3 Ru"}, "after": {"eV_against_the_top_on_the_structures_mesh": -0.84, "parting_C5–H6_Å": 2.76, "bonded": "Ru to 3 Ru; C to 2 Ru; H to 3 Ru; H to 1 Ru; C to 3 Ru; O to 1 Ru; C to 1 Ru; Cl to 3 Ru"}}, "at_the_top": {"bonds_to_the_slab_Å": {"Ru1–Ru(s)": [2.69, 2.74, 2.79], "C5–Ru(s)": [2.33], "H6–Ru(s)": [1.72], "C9–Ru(s)": [2.08], "C13–Ru(s)": [2.02, 2.43], "O14–Ru(s)": [2.28], "Cl15–Ru(s)": [2.44, 2.55, 2.68]}, "own_bonds_Å": {"Ru1–C2": 2.18, "C2–C5": 1.5, "Ru1–C9": 1.98, "C9–O10": 1.19, "Ru1–C11": 1.91, "C11–O12": 1.15, "Ru1–C13": 2.05, "C13–O14": 1.23, "Ru1–Cl15": 2.76}, "bader_charge_e": -1.13, "bader_charges_e": {"Ru1": 0.63, "C2": -0.14, "C5": -0.15, "C9": 0.75, "O10": -1.11, "C11": 0.95, "O12": -1.09, "C13": 0.57, "O14": -1.1, "Cl15": -0.45}, "work_function_eV": {"clean": 5.29, "with_it": 5.3}, "d_band_centre_of_the_bonded_atoms_when_clean_eV": -1.46, "largest_move_of_a_slab_atom_Å": 0.09, "wavenumbers_cm-1": "922i 41 54 65 75 94 107 119 129 153 171 198 204 217 256 266 311 347 375 386 387 419 424 444 457 488 509 558 652 735 935 997 1038 1127 1179 1371 1382 1523 1602 1726 1991 2917 2923 2960 2980", "structure_Å": "Ru1 0.00 0.00 2.26; C2 1.91 0.60 3.14; H3 2.42 -0.38 3.22; H4 1.73 0.98 4.15; C5 2.76 1.60 2.40; H6 3.53 0.78 1.27; H7 3.77 1.66 2.82; H8 2.35 2.62 2.42; C9 -0.14 1.97 2.09; O10 -0.19 2.95 2.77; C11 -0.54 -0.31 4.07; O12 -0.89 -0.46 5.15; C13 -1.99 0.19 1.79; O14 -2.93 0.86 2.20; Cl15 1.05 -2.55 2.02; Ru(s) -1.56 -0.80 0.08; Ru(s) 1.19 -0.81 -0.02; Ru(s) -0.15 1.61 0.04; Ru(s) 2.56 1.56 0.08; Ru(s) -2.96 1.56 0.03; Ru(s) -0.20 -3.16 0.01; Ru(s) 2.52 -3.14 0.02"}}, "notes": ["Whatever has over nine atoms other than H is in a wider cell than the rest. Each energy is taken against its own cell's clean slab.", "Past the top further bonds part, to give Ru(C2H4)(CO)3* + Cl* + H*, so the path doesn't end at the equation's products, and any backward rate follows only from detailed balance."], "doubts": ["Some of these results are doubtful; see the notes after them."], "notes_on_the_results": {"doubts": ["Ru(C2H5)Cl(CO)3* has a ligand that touches its Ru only by another atom than the usual C, which is 2.72 Å away.", "Ru(C2H4)Cl(CO)3* has a ligand that touches its Ru only by another atom than the usual C, which is 2.75 Å away."]}, "run_times": ["a search for a fragment's poses with the learned potential PET-MAD (115 atoms): 1,087 s on 16 vCPUs (AMD EPYC).", "a search for a step's saddles with the learned potential PET-MAD (115 atoms): 2,619 s on 16 vCPUs (AMD EPYC).", "rev-vdW-DF2 search for a saddle and its ends in our DFT code, with the learned potential PET-MAD choosing the steps, 2 runs (115 atoms): 3,542 to 4,402 s each on 16 vCPUs (AMD EPYC, Intel Xeon).", "rev-vdW-DF2 relaxation of a slab in our DFT code (100 atoms): 82 s on 16 vCPUs (AMD EPYC).", "rev-vdW-DF2 single point on a slab in our DFT code, with a search for lower electronic states, 2 runs (100 atoms): 47 to 779 s each on 16 vCPUs (AMD EPYC).", "r²SCAN+rVV10 single point on a slab in our DFT code, with a search for lower electronic states, 2 runs (100 to 115 atoms): 266 to 690 s each on 16 vCPUs (AMD EPYC, Intel Xeon).", "optB88-vdW single point on a slab in our DFT code, with a search for lower electronic states, 2 runs (100 to 115 atoms): 78 to 205 s each on 16 vCPUs (AMD EPYC).", "RPBE single point on a slab in our DFT code, with a search for lower electronic states, 2 runs (100 to 115 atoms): 54 to 135 s each on 16 vCPUs (AMD EPYC, Intel Xeon).", "searches for saddles and their ends with a learned potential, and not DFT (115 atoms): 14 s on one shared H100.", "a run of our DFT code that needed more memory (115 atoms): 2,425 s on 16 vCPUs (Intel Xeon).", "rev-vdW-DF2 single point on a slab in our DFT code, with a search for lower electronic states (115 atoms): 1,156 s on 32 vCPUs (Intel Xeon).", "rev-vdW-DF2 force constants of an adsorbate by finite differences in our DFT code, 3 runs (115 atoms): 1,207 to 1,256 s each on 16 vCPUs (AMD EPYC)."]}